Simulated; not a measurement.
{"formula": "La3ONS2", "space_group": "C2/m", "property": "point defect", "of": {"defect": "C on N's site"}, "method": {"name": "r²SCAN supercell at one k-point, searched from several starting structures in PBEsol, relaxed in VASP, given its energies by single points in our DFT code, corrected for its size, and set against HSE06's band edges", "program": "VASP 6.6.1 for the supercells' structures, with our DFT code for their energies, our DFT code for the band edges and the permittivity, and pydefect 0.10.1 for the correction", "known_error": "Twenty-four acceptors' levels were 0.26 eV from measured ones on average, and mostly too deep; formation energies were 0.5 eV off for Schottky and Frenkel pairs, nearly all in halides, and a like calculation of neutral oxygen vacancies was 0.8 eV off. All those tests but the oxygen vacancies' had VASP's energies for the supercells, and not our DFT code's. The cells weren't relaxed again in our DFT code, which would usually change the energies only slightly. A capture's relaxation and emission peak are more sensitive to that."}, "notes": ["Charges from +3 to −1 were calculated, in a supercell of 56 atoms whose images lie 10.0 Å apart. There, at one mean-value k-point, away from Γ, VASP relaxed 17 defect structures with PBEsol, and then, with r²SCAN, the best at each charge that the defect held. A relaxation stops, often at its first step in the second functional, once it is predicted to gain under 4 meV more in the first or 8 meV in the second, and that gain is counted. One that runs out of steps may have up to 50 meV left. The size correction (after Kumagai and Oba) uses a static permittivity of 15.0 to 19.7 by axis.", "N₂ and O₂ are taken as no richer than at 1000 K and 1 bar, and all else is at 0 K.", "Each charge's spin was chosen at a k-point that splits degenerate levels, and in PBEsol unless another came close there, so a higher one may be the true one. Only the nearest neighbours are listed, so longer bonds may be left out. HSE06 often makes so wide a gap too narrow, by a few tenths of an eV or, in the widest, by over 2 eV, so levels may lie further from one edge or both than is given, and one just inside the true gap may be missed. The edges' error also passes into the formation energies of charged states, and of those with a shallow or localised carrier.", "The remaining notes are on the crystal's structure and ground state.", "The gap in r²SCAN is typically 20 to 30% too narrow, by our tests."], "caution": "Some of these results are doubtful; see the notes after them.", "structure": {"cell": {"a": 15.88, "b": 4.091, "c": 10.07, "beta": 97.78}, "sites": [["La", "4i", 0.0447, 0, 0.2696], ["La", "4i", 0.2014, 0, 0.6706], ["La", "4i", 0.3854, 0, 0.0481], ["O", "4i", 0.4663, 0, 0.8565], ["N", "4i", 0.1013, 0, 0.8105], ["S", "4i", 0.2108, 0, 0.1552], ["S", "4i", 0.369, 0, 0.5235]], "relaxed_in": "r²SCAN", "starting_structure": "a calculated one, made by putting other elements into a structure from the Materials Project or the Crystallography Open Database and relaxing it with the learned potential PET-OMat"}, "values": {"host_band_gap_eV": 2.93, "stable_charges": [2, 1, 0, -1], "transition_levels": [{"charges": "+2/+1", "above_valence_band_eV": 0.79, "below_conduction_band_eV": 2.14}, {"charges": "+1/0", "above_valence_band_eV": 1.13, "below_conduction_band_eV": 1.8}, {"charges": "0/-1", "above_valence_band_eV": 1.83, "below_conduction_band_eV": 1.1}], "formation_energy_with_fermi_level_at_valence_band_top_eV": {"+2": 0.28, "+1": null, "0": 2.2, "-1": 4.03}, "formation_energy_with_fermi_level_in_mid_gap_eV": 2.2, "growth_for_these_energies": {"favours_the_defect": "most", "chemical_potentials_from_elements_at_0_K_eV": {"C": 0.0, "N": -1.99}, "in_equilibrium_with": ["solid La₄N₂S₃ from the Materials Project", "solid LaS from the Materials Project", "solid La₂C₂S from our own calculations"]}, "unpaired_electrons": {"+2": 3, "+1": null, "0": 1, "-1": 0}, "capture_of_a_carrier": {"charge_before": -1, "captures": "hole", "zero_phonon_line_eV": 1.83, "relaxation_energy_eV": 0.57, "mean_phonon_energy_meV": 38, "huang_rhys_factor": null, "classical_barrier_to_nonradiative_capture_eV": null, "emission_peak_if_radiative_eV": 1.26, "emission_width_at_300_K_eV": 0.44}}, "ground_state": {"method": "r²SCAN", "program": "our DFT code", "energy_above_hull_meV_per_atom": 4, "magnetic_order": "none"}, "notes_on_the_results": {"notes": ["Aligned by the mean electrostatic potential, HSE06's valence-band top lies 0.47 eV below r²SCAN's, and its conduction-band bottom 0.16 eV above r²SCAN's, whose gap is 2.29 eV with the supercell's settings. Unless it is said below, a deep level stays put while those edges move, so its depth changes by that edge's shift.", "The formation energies and levels are from single points in our DFT code with r²SCAN, at the same k-point, on the structures that VASP relaxed: the perfect cell's and the defect's at charges of +3, +2, +1, 0 and −1, and also as the trapped hole distorts it. The elements' energies are our DFT code's too, as the chemical potentials are. The structures, the spins, the orbitals that decide which states count and the relaxation that follows a capture are VASP's. So are r²SCAN's own gap and band edges above, and the energy by which the perfect crystal traps a carrier, which therefore compares only roughly with the energies here.", "At a charge of −1, it has 4 La at 2.29 to 2.46 Å, where N had 4 La at 2.26 to 2.49 Å. At a charge of 0, with one unpaired electron and 57% of the atoms' spin on one C, it has 4 La at 2.34 to 2.60 Å, where N had 4 La at 2.26 to 2.49 Å. At a charge of +1, with two unpaired electrons and 63% of the atoms' spin on one C, it has 4 La at 2.41 to 2.67 Å, where N had 4 La at 2.26 to 2.49 Å. At a charge of +2, with three unpaired electrons and 69% of the atoms' spin on one C, it has 4 La at 2.59 to 2.71 Å and 2 O at 3.03 Å, where N had 4 La at 2.26 to 2.49 Å and 2 O at 3.04 Å.", "These energies put the crystal 4 meV per atom above its competing phases of other formulas, which is within the functional's error, so it is taken as level with them, which narrows the chemical potentials' range or fixes them.", "At a charge of −1 the defect can capture a hole from the valence-band top, which frees 1.83 eV. The atoms then move, by 2.2 amu^½ Å in mass-weighted distance, and give 0.57 eV to phonons, so the emission peaks at 1.26 eV. Of that relaxation, 0.22 eV is the correction for the cell's size, mostly for the ions' polarisation beyond it. The motion and its forces are only those within the cell. By the forces that set off that motion, the phonons' mean energy is 38 meV. That makes the band 0.35 eV wide at half its height in the cold, and 0.44 eV at 300 K. The classical barrier to capture and the Huang–Rhys factor are too sensitive to the small forces that were left on the initial structure to be given. Any error in HSE06's gap passes into these energies. Stiff modes rule the phonons' mean energy, so a Huang–Rhys factor made from it would be a lower bound. The hole is taken from its band's edge, though by this method it first traps itself in this crystal, by 0.29 eV, which would lower the zero-phonon line by as much. In our tests in GaN, this method's emission peaks were 0.15 to 0.9 eV too low.", "Much of the conduction-band bottom lies on La, whose 4f levels r²SCAN misplaces, so the defect's levels are less sure than usual.", "With two or more holes, this defect may have a lower structure than the search found, since the atoms around it can then bond or move in more ways than were tried. So the values that this is likeliest to change aren't given, and the others are for the structures that were found."]}, "run_times": {"this_property": ["Our DFT code, r²SCAN single point (14 atoms, 36 k-points): 15 s on 4 vCPUs (Intel Xeon).", "Our DFT code, HSE06 single point with band energies (14 atoms, 36 k-points, bands at 3 k-points): 3.4 min on 16 vCPUs (Intel Xeon).", "Our DFT code, r²SCAN single point with band energies (14 atoms, 60 k-points, bands at 4 k-points): 25 s on 4 vCPUs (Intel Xeon).", "Our DFT code, r²SCAN DFPT Γ-point phonons, permittivity and Born charges with their ground state (14 atoms, 60 k-points, further k-points of its own for the field's response): 52 s on 16 vCPUs (AMD EPYC).", "pydefect, finite-size charge corrections, 27 runs: 2 to 4 s each on 4 vCPUs, summing to 63 s.", "Our DFT code, r²SCAN single point, 7 runs (56 atoms, 1 k-point): from 62 s to 4.5 min (spin-polarised, charged cell) on 4 vCPUs (Intel Xeon), summing to 15 min.", "Our DFT code, r²SCAN single point with band energies (14 atoms, 60 k-points, bands at 14 k-points): 16 s on 4 vCPUs (Intel Xeon).", "Its runs, timed or not, include those on the perfect crystal, and any on an element, but not those behind its hull of competing phases."]}}